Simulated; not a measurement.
{"formula": "MgRh2", "space_group": "P6_3/mmc", "property": "Bader charges", "method": {"name": "r²SCAN, with Bader's analysis of the density", "program": "our DFT code", "known_error": "In our tests on over 100 crystals, our DFT code's and VASP's mean charges of an element differed by 0.01 e in the median, and by about 0.3 e at most, in perchlorates, where our DFT code's match a calculation with all the electrons."}, "notes": ["Sites are numbered by element in the order of the structure's list, and are given only where an element's atoms differ by 0.05 e or more.", "A Bader charge is not an oxidation state: in a salt it's usually smaller, and in an alloy it also counts how the atoms share the space.", "Our own script averages the atoms' charges, and gives any maximum of the density on a bond between two like atoms of a non-metal or metalloid to those atoms.", "Electrons between the atoms, as in an electride, count as an atom's unless the density has a maximum there."], "values": {"mean_charges_e": {"Mg": 1.62, "Rh": -0.81}, "charges_of_unlike_sites_e": {"Rh1": -0.72, "Rh2": -0.84}, "mean_basin_volumes_Å3": {"Mg": 6.0, "Rh": 20.6}}, "structure": {"cell": {"a": 5.099, "c": 8.363}, "sites": [["Mg", "4f", "1/3", "2/3", 0.0692], ["Rh", "2a", 0, 0, 0], ["Rh", "6h", 0.8286, 0.6572, 0.25]], "relaxed_in": "r²SCAN", "starting_structure": "a calculated one from the Alexandria database"}, "ground_state": {"method": "r²SCAN", "program": "our DFT code", "energy_above_hull_meV_per_atom": 19, "magnetic_order": "none"}, "run_times": {"this_property": ["Our DFT code, r²SCAN single point with Bader charges (12 atoms, 600 k-points): 31 s on 4 vCPUs (AMD EPYC)."]}}